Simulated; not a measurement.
{"formula": "GaAs", "crystal": "GaAs", "space_group": "F-43m", "property": "how much a point defect lowers the lattice thermal conductivity", "of": {"defect": "Ni between the atoms", "charge": 0, "unpaired_electrons": 0, "masses_amu": {"Ni": 58.7}, "1e20_per_cm3_as_percent_of_the_atoms": 0.23}, "series": ["Defects between the atoms in GaAs, at a charge of 0, as scatterers of heat", "Ni between the atoms in GaAs, at each charge, as a scatterer of heat", "Ni between the atoms in different crystals, at a charge of 0, as a scatterer of heat"], "method": {"programs": "VASP 6.6.1 for the forces, phono3py 4.13 for three-phonon scattering and the Boltzmann equation, FourPhonon 1.3 for four-phonon scattering, and our own scripts for the sum over the three lowest branches, isotope scattering (by Tamura's formula), relaxations, force constants and T-matrix", "steps": ["The defect's spin and starting structure were taken from a separate search of ours in VASP, among several structures. By that search's energies in r²SCAN, set against HSE06's band edges, this is its stable charge for Fermi levels from 0.31 to 1.36 eV above the valence-band top, in a gap of 1.36 eV.", "It was relaxed in r²SCAN in supercells of 64 and 216 sites, and from r²SCAN's structure in HSE06 and in PBEsol in 64, each at that method's own lattice constants. Since one k-point can distort a defect in the small supercell, r²SCAN relaxed it there with 4 symmetric ones, and the force that one alone then leaves was taken out of the other two methods' relaxations. Its distances and stretching constants are given for the large supercell in r²SCAN, and for the small one in the other two.", "In each of those, force constants were calculated for the guest and its first neighbours, and for any far-moved or spin-bearing atoms and their neighbours, by moves of ±0.02 Å, with symmetry used for equivalent atoms. In r²SCAN's small supercell that was done for the nearest 15 atoms, out to about the second neighbours, and every method takes the outer ones' part from there. HSE06 and PBEsol take the change from the small supercell to the large one from r²SCAN. Further out, to about 11 Å, the change in the force constants comes from the defect's strain and the pure crystal's third-order constants.", "Each phonon's rate of scattering is the T-matrix's, which holds to all orders for one defect in an endless crystal (after Mingo and others, 2010). It's averaged over the defect's orientations, multiplied by the concentration, and added to the phonon's other rates. A rate that is given for a frequency is a weighted mean over the phonons within about 12% of it, each scaled to it as the fourth power (or within about 20% and as the square, for the pure crystal's). So near a sharp resonance it can be far from the rate at that very frequency. Mass and bonds interfere, so their separate parts don't add up to the whole. A resonance here is a frequency at which one scattering channel's phase shift rises through an odd multiple of π/2, where that channel scatters as strongly as it can. It may be sharp or very broad, and is counted only if the shift goes on by at least 0.1π before it falls back. The shifts are found with the crystal's spectrum smoothed over about 0.2% of its highest frequency, so a resonance that needs a sharper feature of that spectrum, such as a flat band's edge, isn't counted. In 200 tests on coarser grids of frequencies and wavevectors, 96% gave the same result within 3%. In the others the lowest resonance moved by up to 60%, or was found on only one grid.", "The pure crystal was relaxed in each method, at 0 K and with no thermal expansion. HSE06's was relaxed in r²SCAN with the hybrid's change in the forces and stress added, as found in a supercell of 64 atoms.", "Its harmonic force constants come from moving each atom by ±0.02 Å, in r²SCAN in a supercell of 216 atoms. HSE06's and PBEsol's are those, plus the method's own difference from r²SCAN in 64 atoms. Each supercell has one k-point, away from Γ, and a cutoff of 420 eV. The host's Ga has its d shell in the PAW core. The dipoles' long-range part has VASP's Born charges in PBEsol, and the electronic permittivity in r²SCAN from our DFT code. It's multiplied by 1.01 in HSE06 and 0.88 in PBEsol, as fitted to their distant force constants.", "Its third- and fourth-order constants were fitted to the forces in small, randomly shaken supercells, in r²SCAN and in PBEsol. HSE06 has no fit of its own. It takes r²SCAN's, with the third order multiplied by 1.03, the ratio of the two methods' cubic forces in one shaken supercell.", "The conductivity is the lattice's alone, with three-phonon, four-phonon and natural isotope scattering, and is a mean over directions unless one is named. Relaxation times were summed over a mesh of 29,791 wavevectors, except in the three lowest branches, which our own script summed over 6,000 distinct ones that crowd towards Γ. There the three- and four-phonon rates are interpolated, with the three-phonon ones near Γ calculated on meshes two and four times as fine. For longer waves than were calculated, both are taken to fall as the square of the frequency. What the full solution of the Boltzmann equation adds to the relaxation times' result was taken from a mesh of 9,261 wavevectors, and the tunnelling between branches was added."], "known_error": "This method missed our pass mark against measurements at 300 K. For 11 impurities that give few free carriers, r²SCAN's added thermal resistivity is typically off by a factor of 1.6, either way, where the mark was 1.5. The worst three are off by 2.5 to 3, and the conductivity itself typically by 22%. Of 21 pairs of their samples that differ clearly, 15 are in the right order. A twelfth impurity gave no result. No interstitial is in that check. The change in the force constants is cut off beyond the nearest atoms, in every method alike. Against r²SCAN's own forces for a frozen sound wave, on ten dopants, that put the bonds' part of the scattering off by about 10% in the middle of the acoustic band, and by a typical factor of 1.5 (2.7 at worst) at the lowest frequencies tested, either way. Against published calculations of 12 defects, r²SCAN's added resistivity is within 40% for nine. For three shallow dopants it's about two to four times smaller than theirs, which we haven't explained."}, "results": {"r²SCAN": {"mean_conductivity_at_300_K_W_per_m_K": {"pure": 43.2, "1e17 per cm³": 43.1, "1e18 per cm³": 42.6, "1e19 per cm³": 38.9, "1e20 per cm³": 25.6, "1e21 per cm³": 12.3}, "defects_per_cm3_that_lower_it_by": {"a tenth": 1e+19, "half": 1.8e+20}, "with_1e20_defects_per_cm3": {"fall_at_300_K_percent": 41, "added_thermal_resistivity_at_300_K_m_K_per_kW": 16, "conductivity_at_300_K_with_part_of_the_scattering_W_per_m_K": {"the change of the bonds alone, as if the guest had no mass": 29.7}, "other_conductivities_W_per_m_K": {"at 200 K": {"pure": 70.5, "with_defects": 36.1}, "at 400 K": {"pure": 30.7, "with_defects": 20.1}, "at 600 K": {"pure": 19.0, "with_defects": 14.0}, "with boundaries that limit free paths to 20 nm, at 300 K": {"pure": 7.19, "with_defects": 5.42}, "with boundaries that limit free paths to 100 nm, at 300 K": {"pure": 16.6, "with_defects": 10.2}, "with boundaries that limit free paths to 1000 nm, at 300 K": {"pure": 31.2, "with_defects": 17.1}}, "below_which_half_of_the_heat_is_carried_by_relaxation_times_at_300_K": {"frequency_THz": {"pure": 1.8}, "free_path_nm": {"pure": 190}}, "mean_scattering_rates_of_phonons_at_300_K_per_ns": {"0.5 THz": {"by_the_defects": 0.024, "by_their_bonds_alone": 0.014, "in_the_pure_crystal": 2.2}, "1 THz": {"by_the_defects": 0.68, "by_their_bonds_alone": 0.32, "in_the_pure_crystal": 4.8}, "1.5 THz": {"by_the_defects": 13, "by_their_bonds_alone": 3.9, "in_the_pure_crystal": 9.0}, "2 THz": {"by_the_defects": 72, "by_their_bonds_alone": 41, "in_the_pure_crystal": 30}, "3 THz": {"by_the_defects": 77, "by_their_bonds_alone": 47, "in_the_pure_crystal": 49}, "4 THz": {"by_the_defects": 12, "by_their_bonds_alone": 57, "in_the_pure_crystal": 85}}}, "lowest_resonance": {"frequency_THz": 1.7}, "the_guest's_neighbours": [{"to": "3 As", "distance_Å": 2.39, "stretching_constant_eV_per_Å2": 3.2}, {"to": "3 Ga", "distance_Å": 2.42, "stretching_constant_eV_per_Å2": 2.7}], "principal_stiffnesses_against_moving_that_atom_alone_eV_per_Å2": {"Ni": [1.3, 4.5, 4.5]}}, "HSE06": {"mean_conductivity_at_300_K_W_per_m_K": {"pure": 46.9, "1e17 per cm³": 46.9, "1e18 per cm³": 46.4, "1e19 per cm³": 42.6, "1e20 per cm³": 28.5, "1e21 per cm³": 13.6}, "defects_per_cm3_that_lower_it_by": {"a tenth": 1.1e+19, "half": 2e+20}, "with_1e20_defects_per_cm3": {"fall_at_300_K_percent": 39, "added_thermal_resistivity_at_300_K_m_K_per_kW": 14, "conductivity_at_300_K_with_part_of_the_scattering_W_per_m_K": {"the change of the bonds alone, as if the guest had no mass": 33.1}, "other_conductivities_W_per_m_K": {"at 200 K": {"pure": 76.5, "with_defects": 40.2}, "at 400 K": {"pure": 33.4, "with_defects": 22.3}, "at 600 K": {"pure": 20.8, "with_defects": 15.5}, "with boundaries that limit free paths to 20 nm, at 300 K": {"pure": 7.42, "with_defects": 5.69}, "with boundaries that limit free paths to 100 nm, at 300 K": {"pure": 17.3, "with_defects": 10.9}, "with boundaries that limit free paths to 1000 nm, at 300 K": {"pure": 33.3, "with_defects": 18.8}}, "below_which_half_of_the_heat_is_carried_by_relaxation_times_at_300_K": {"frequency_THz": {"pure": 1.8}, "free_path_nm": {"pure": 220}}, "mean_scattering_rates_of_phonons_at_300_K_per_ns": {"0.5 THz": {"by_the_defects": 0.021, "by_their_bonds_alone": 0.012, "in_the_pure_crystal": 1.9}, "1 THz": {"by_the_defects": 0.55, "by_their_bonds_alone": 0.25, "in_the_pure_crystal": 4.4}, "1.5 THz": {"by_the_defects": 8.0, "by_their_bonds_alone": 2.7, "in_the_pure_crystal": 7.9}, "2 THz": {"by_the_defects": 61, "by_their_bonds_alone": 34, "in_the_pure_crystal": 27}, "3 THz": {"by_the_defects": 71, "by_their_bonds_alone": 44, "in_the_pure_crystal": 50}, "4 THz": {"by_the_defects": 17, "by_their_bonds_alone": 24, "in_the_pure_crystal": 70}}}, "lowest_resonance": {"frequency_THz": 1.8}, "the_guest's_neighbours": [{"to": "3 As", "distance_Å": 2.39, "stretching_constant_eV_per_Å2": 3.2}, {"to": "3 Ga", "distance_Å": 2.41, "stretching_constant_eV_per_Å2": 2.8}], "principal_stiffnesses_against_moving_that_atom_alone_eV_per_Å2": {"Ni": [1.3, 4.7, 4.7]}}, "PBEsol": {"mean_conductivity_at_300_K_W_per_m_K": {"pure": 36.9, "1e17 per cm³": 36.9, "1e18 per cm³": 36.5, "1e19 per cm³": 33.4, "1e20 per cm³": 23.2, "1e21 per cm³": 11.9}, "defects_per_cm3_that_lower_it_by": {"a tenth": 1.1e+19, "half": 2.4e+20}, "with_1e20_defects_per_cm3": {"fall_at_300_K_percent": 37, "added_thermal_resistivity_at_300_K_m_K_per_kW": 16, "conductivity_at_300_K_with_part_of_the_scattering_W_per_m_K": {"the change of the bonds alone, as if the guest had no mass": 25.8}, "other_conductivities_W_per_m_K": {"at 200 K": {"pure": 61.0, "with_defects": 33.4}, "at 400 K": {"pure": 26.2, "with_defects": 17.9}, "at 600 K": {"pure": 16.1, "with_defects": 12.3}, "with boundaries that limit free paths to 20 nm, at 300 K": {"pure": 6.14, "with_defects": 4.78}, "with boundaries that limit free paths to 100 nm, at 300 K": {"pure": 13.6, "with_defects": 8.84}, "with boundaries that limit free paths to 1000 nm, at 300 K": {"pure": 25.8, "with_defects": 15.0}}, "below_which_half_of_the_heat_is_carried_by_relaxation_times_at_300_K": {"frequency_THz": {"pure": 1.6}, "free_path_nm": {"pure": 250}}, "mean_scattering_rates_of_phonons_at_300_K_per_ns": {"0.5 THz": {"by_the_defects": 0.027, "by_their_bonds_alone": 0.015, "in_the_pure_crystal": 1.9}, "1 THz": {"by_the_defects": 0.85, "by_their_bonds_alone": 0.41, "in_the_pure_crystal": 5.0}, "1.5 THz": {"by_the_defects": 41, "by_their_bonds_alone": 17, "in_the_pure_crystal": 11}, "2 THz": {"by_the_defects": 68, "by_their_bonds_alone": 56, "in_the_pure_crystal": 44}, "3 THz": {"by_the_defects": 67, "by_their_bonds_alone": 52, "in_the_pure_crystal": 70}, "4 THz": {"by_the_defects": 9.2, "by_their_bonds_alone": 59, "in_the_pure_crystal": 130}}}, "lowest_resonance": {"frequency_THz": 1.5}, "the_guest's_neighbours": [{"to": "3 As", "distance_Å": 2.39, "stretching_constant_eV_per_Å2": 3.2}, {"to": "3 Ga", "distance_Å": 2.43, "stretching_constant_eV_per_Å2": 2.8}], "principal_stiffnesses_against_moving_that_atom_alone_eV_per_Å2": {"Ni": [1.1, 4.8, 4.8]}}}, "agreement": "At 300 K, 1e20 of these defects per cm³ lower the mean conductivity by 41% in r²SCAN, 39% in HSE06 and 37% in PBEsol. So the methods agree closely on the added resistivity, whose largest value is 1.16 times the smallest. The lowest resonance is at 1.7 THz in r²SCAN, 1.8 THz in HSE06 and 1.5 THz in PBEsol.", "structure": {"host": {"cell_in_Å": {"r²SCAN": {"a": 5.672}, "HSE06": {"a": 5.667}, "PBEsol": {"a": 5.683}}, "sites_in_r²SCAN": [["Ga", "4a", 0.0, 0.0, 0.0], ["As", "4c", 0.25, 0.25, 0.25]], "starting_structure": "a measured one from the Crystallography Open Database"}, "the_guest's_place_in_r²SCAN_as_fractions_of_the_cell": [0.611, 0.889, 0.889], "nearby_atoms_in_r²SCAN_in_Å_from_the_guest_with_x_along_a_and_y_in_the_plane_of_a_and_b": [["Ni", 0.0, 0.0, 0.0], ["As", 0.78, -0.79, 2.12], ["As", -2.12, -0.79, -0.78], ["As", 0.78, 2.12, -0.78], ["Ga", -0.63, -2.25, 0.63], ["Ga", 2.25, 0.63, 0.63], ["Ga", -0.63, 0.63, -2.25], ["As", -2.05, 2.05, 2.05], ["Ga", -3.5, 0.65, 0.65], ["Ga", -0.64, 0.65, 3.5], ["Ga", -0.64, 3.5, 0.65], ["Ga", 2.19, -2.19, -2.19], ["As", 0.79, -3.65, -0.79], ["As", 3.65, -0.79, -0.79], ["As", 0.79, -0.79, -3.65]]}, "notes": {"on all the methods": ["These values are for this defect alone, spread at random, with no clusters or precipitates. The higher concentrations may be far more than the crystal can dissolve.", "Spin–orbit coupling is left out.", "In r²SCAN, the added resistivity at 1e20 per cm³ changes by 1.1% without the finest mesh of wavevectors, by relaxation times, and by 1.5% if the second neighbours' own force constants come from the strain alone.", "The pure crystal's own force constants and scattering rates were calculated once beforehand, in 113 core-hours, which the runs below leave out."], "on PBEsol": ["The guest is held so loosely that it would move by 0.20 Å (root mean square) along its softest direction at 300 K, against 0.10 Å in the pure crystal. Harmonic force constants describe that poorly, so these values are rough."]}, "run_times": ["r²SCAN relaxation in VASP, 2 runs (65 to 217 atoms): 832 to 1,687 s each on 32 vCPUs (AMD EPYC, Intel Xeon).", "r²SCAN relaxation in VASP (65 atoms): 800 s on 16 vCPUs (AMD EPYC).", "r²SCAN force constants in VASP (65 atoms): 4,514 s on 16 vCPUs (Intel Xeon).", "the change in the force constants, and the supercell's stability, 4 runs: 1 to 2 s each on 4 vCPUs (AMD EPYC, Intel Xeon).", "r²SCAN force constants in VASP, 3 runs (217 atoms): 1,212 to 2,134 s each on 32 vCPUs (AMD EPYC).", "the T-matrix, and the Boltzmann equation in phono3py, 3 runs: 245 to 355 s each on 16 vCPUs (AMD EPYC, Intel Xeon).", "the scattering's phase shifts, for any resonances, 3 runs: 63 to 83 s each on 16 vCPUs (AMD EPYC).", "HSE06 relaxation in VASP (65 atoms): 922 s on 16 vCPUs (AMD EPYC).", "HSE06 force constants in VASP (65 atoms): 4,294 s on 16 vCPUs (Intel Xeon).", "PBEsol relaxation in VASP (65 atoms): 235 s on 16 vCPUs (AMD EPYC).", "PBEsol force constants in VASP (65 atoms): 1,002 s on 16 vCPUs (AMD EPYC)."]}